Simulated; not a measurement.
{"formula": "YFe4B4", "space_group": "P4_2/n", "property": "altermagnetism and spin splitting", "method": {"name": "r²SCAN", "program": "dft", "known_error": "Its classing of a given order agreed with a second analysis for all 137 antiferromagnets in our tests, so it is as sure as the calculated order and structure."}, "notes": ["The remaining notes are on the crystal's structure and ground state.", "r²SCAN puts the magnetic metals Cr, Fe and Co too low in energy beside many of their compounds, so one that has been made can seem unstable, most of all where that element is among its competing phases.", "r²SCAN can give a metal moments that are too large, or that the real one lacks, and can choose the wrong order."], "caution": "The crystal's structure or ground state is in some doubt; see the notes after the results.", "structure": {"origin_choice": 2, "cell": {"a": 6.989, "c": 3.872}, "sites": [["Y", "2a", 0.25, 0.25, 0.25], ["Fe", "8g", 0.1154, 0.6309, 0.1331], ["B", "8g", 0.0536, 0.9187, 0.138]], "relaxed_in": "r²SCAN", "starting_structure": "a calculated one from the Alexandria database"}, "values": {"is_altermagnet": false, "largest_spin_moment_within_a_sphere_μB": 1.73, "best_other_order_less_best_altermagnet_meV_per_magnetic_atom": -77}, "ground_state": {"method": "r²SCAN", "program": "dft", "energy_above_hull_meV_per_atom": 40, "magnetic_order": "antiferromagnetic"}, "notes_on_the_results": {"notes": ["In the calculated order, spins are opposed in all of the Fe–Fe pairs at 2.51 Å and in half at 2.63 Å. The real crystal's pattern can be another.", "It isn't an altermagnet, since a translation takes one spin's atoms to the other's, which makes the two spins' bands the same at every k-point. Of the orders that were searched, the best altermagnet lies 77 meV per Fe higher. That compares the best order of each sort on the structure and k-points of the search's rougher runs, and so leaves out what each gains by relaxing.", "The remaining notes are on the crystal's structure and ground state.", "Learned potentials relaxed some other structures of this formula and put them higher, and DFT didn't calculate them, so one may still be lower."]}}